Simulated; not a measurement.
{"formula": "Y0.75La2.25Ru", "space_group": "Pnma", "property": "random alloy", "of": {"alloy": "(Y1-xLax)3Ru", "x": 0.75}, "method": {"name": "r²SCAN on a special quasirandom cell of 64 atoms, at 0 K and without the entropy of mixing", "program": "The DFT code, and icet 4.0 for the arrangement", "known_error": "We have no test on such alloys, and in our tests on eight alloys of two metals, the mixing energy missed the measured or fitted one by 17 meV per atom on average, and by 48 in Cu–Au."}, "notes": ["Neither end member was found to have moments, and the cell was calculated without spin.", "The distances are means over each shared site's 2 nearest atoms.", "Y is spread evenly over 2 kinds of site, though real atoms may prefer one.", "The formation energy is relative to double hcp La, hcp Y (ferromagnetic in r²SCAN, unlike the real metal; the moments lower that metal by about 40 meV per Y atom) and hcp Ru."], "values": {"mixing_energy_meV_per_atom": 6.0, "interaction_parameter_eV_per_shared_site": 0.043, "formation_energy_eV_per_atom": -0.253, "density_g_per_cm3": 6.58, "volume_Å3_per_atom": 30.28, "volume_above_vegards_law_percent": 0.8, "mean_nearest_neighbour_distances_Å": {"Y–Ru": 2.94, "La–Ru": 2.92}}, "structure": {"cell": {"a": 7.303, "b": 10.048, "c": 6.603}, "sites": [[{"Y": 0.25, "La": 0.75}, "4c", 0.0596, 0.25, 0.1442], [{"Y": 0.25, "La": 0.75}, "8d", 0.1693, 0.0701, 0.6731], ["Ru", "4c", 0.3862, 0.25, 0.9615]], "relaxed_in": "r²SCAN", "starting_structure": "one between the relaxed Y3Ru and La3Ru, both begun in the structure of Y3Ru, which is a calculated one from the Materials Project"}, "ground_state": {"method": "r²SCAN", "program": "dft", "energy_above_hull_meV_per_atom": 27}, "notes_on_the_results": {"notes": ["By a learned potential, La3Ru would distort in this structure and gain 3 meV per atom. Its energy and volume leave that out, while the alloy's cell was free to distort, so the mixing energy may be too low, and the departure from Vegard's law may be the distortion's.", "Among measured and predicted phases the hull is of La4Ru (I4_1/amd), Y5Ru2 (C2/c) and La2Ru (Pnma), and lies 21 meV per atom below the end members in this structure, from which the mixing energy is taken.", "The mixing energy takes the end members on the cell's own k-points, and would be 5.9 meV per atom with them on their usual meshes. In our tests on small cells of metals, the k-points left errors of up to 4 meV per atom in the mixing energy.", "The structure is the supercell's average, in Y3Ru's symmetry, and the atoms lie up to 0.53 Å from its sites. A learned potential took the relaxation's first steps, and DFT finished it."]}, "run_times": {"this_property": ["r²SCAN single point, 2 runs (16 atoms): 19 s (72 k-points, light settings) and 33 s (24 k-points, spin-polarised) on 4 vCPUs (AMD EPYC).", "r²SCAN single point, 3 runs (16 atoms): from 12 s to 13 s (both of those: 72 k-points, spin-polarised, light settings) on 16 vCPUs (AMD EPYC), summing to 38 s.", "r²SCAN relaxation (16 atoms, 96 k-points, 5 steps): 16 s on 16 vCPUs (AMD EPYC).", "r²SCAN single point with band energies (16 atoms, 120 k-points, bands at 126 k-points): 25 s on 16 vCPUs (AMD EPYC).", "The learned potential PET-MAD, first guess at the structure, which DFT may not use (16 atoms): 10 s on 4 vCPUs (Intel Xeon).", "r²SCAN single point, 4 runs (16 atoms): from 21 s (72 k-points, light settings) to 95 s (24 k-points, spin-polarised) on 4 vCPUs (AMD EPYC), summing to 3.5 min.", "r²SCAN single point, 32 runs: from 16 s (16 atoms, 192 k-points) to 4.7 min (64 atoms, 48 k-points) on 16 vCPUs (AMD EPYC), summing to 28 min.", "r²SCAN relaxation, 6 runs: from 31 s (16 atoms, 90 k-points, 8 steps) to 7.0 min (64 atoms, 3×3×3 k-mesh, 5 steps) on 16 vCPUs (AMD EPYC), summing to 12 min.", "r²SCAN single point with band energies (16 atoms, 96 k-points, bands at 114 k-points): 48 s on 16 vCPUs (AMD EPYC).", "The learned potential PET-MAD, relaxations of the shaken end members, with the choice of their supercell (64 atoms): 48 s on 4 vCPUs (Intel Xeon).", "icet and the learned potential PET-MAD, search for a special quasirandom structure, and its relaxation to start DFT from (64 atoms): 53 s on 4 vCPUs (Intel Xeon).", "r²SCAN relaxation, unconverged (64 atoms, 3×3×3 k-mesh, 7 steps): 8.8 min on 16 vCPUs (AMD EPYC).", "Together these used 14 vCPU-hours.", "Its runs, timed or not, include those on its pure end members."]}}